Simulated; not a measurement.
{"formula": "Mn5Sn(PO4)6", "space_group": "P1", "property": "Mössbauer parameters", "of": {"nucleus": "119Sn"}, "method": {"name": "r²SCAN", "program": "dft", "known_error": "In our tests its isomer shifts missed 27 measured ones by 0.12 mm/s on average, and its splittings were typically a quarter off, and too large for tin(II)."}, "notes": ["The parameters are for atoms at rest. Velocities are for the γ ray of 23.87 keV. They are calculated without the U, on the structure and in the magnetic order that r²SCAN+U gave. The splitting has the sign of eQVzz, for the excited level's tabulated quadrupole moment Q of −132 mb (Stone, IAEA, INDC(NDS)-0833, 2021).", "The hyperfine field rests on the calculated magnetic order, leaves out its orbital and dipolar parts, and isn't given as a value. At Sb in Pd₂MnSb it was 15% too large (Phys. Rev. C 13, OSTI 7362589).", "The isomer shift is against CaSnO₃ or SnO₂, from the density at the nucleus by a straight line that is fitted to the measured shifts of 27 sites. How well it ranks similar crystals hasn't been tested.", "Spin–orbit coupling is left out, which can move the gradients at and beside Sn. In our tests it moved some heavy elements' by next to nothing, and Bi's in Bi₂Se₃ by over half.", "The gradients are those of the magnetic state, whose order, uneven filling of the orbitals or slight distortion can give a site a gradient or an asymmetry that the structure's symmetry forbids.", "Where the asymmetry is near 1, the signs and Vzz's axis say little.", "The remaining notes are on the crystal's structure and ground state.", "In our tests on oxides of divalent Mn or Ni, the gap in r²SCAN with a U was mostly too narrow, by up to 1.8 eV.", "r²SCAN+U can choose the wrong magnetic order, or give one to a crystal that really has none.", "With a U, an order of the d orbitals can distort a crystal far more than it really does."], "caution": "The crystal's structure or ground state is in some doubt; see the notes after the results.", "values": {"sites": {"Sn": {"isomer_shift_mm_per_s": -0.23, "quadrupole_splitting_mm_per_s": 0.21, "Vzz_1e21_V_per_m2": -2.22, "asymmetry": 0.88, "Vzz_axis": "towards a neighbouring O", "contact_hyperfine_field_T": null}}}, "structure": {"cell": {"a": 8.506, "b": 8.508, "c": 8.564, "alpha": 61.09, "beta": 60.25, "gamma": 60.05}, "sites": [["Mn", "1a", 0, 0, 0], ["Mn", "1a", 0.1367, 0.5736, 0.1392], ["Mn", "1a", 0.2854, 0.1375, 0.2853], ["Mn", "1a", 0.4891, 0.5041, 0.4982], ["Mn", "1a", 0.6387, 0.0837, 0.6319], ["Sn", "1a", 0.7823, 0.6393, 0.7855], ["P", "1a", 0.1011, 0.8254, 0.6783], ["P", "1a", 0.1887, 0.3184, 0.5901], ["P", "1a", 0.3871, 0.8255, 0.0981], ["P", "1a", 0.5993, 0.3037, 0.9029], ["P", "1a", 0.6739, 0.8138, 0.3949], ["P", "1a", 0.8942, 0.3163, 0.1878], ["O", "1a", 0.0262, 0.5073, 0.6133], ["O", "1a", 0.0637, 0.3254, 0.2052], ["O", "1a", 0.0855, 0.8138, 0.8706], ["O", "1a", 0.1413, 0.0029, 0.5155], ["O", "1a", 0.1556, 0.1445, 0.7494], ["O", "1a", 0.2062, 0.3259, 0.3965], ["O", "1a", 0.2188, 0.815, 0.0813], ["O", "1a", 0.2477, 0.6377, 0.6462], ["O", "1a", 0.3278, 0.0082, 0.1378], ["O", "1a", 0.383, 0.3171, 0.5645], ["O", "1a", 0.4015, 0.3203, 0.0693], ["O", "1a", 0.4553, 0.6434, 0.2418], ["O", "1a", 0.5178, 0.0002, 0.3301], ["O", "1a", 0.5476, 0.8465, 0.899], ["O", "1a", 0.5818, 0.2871, 0.7439], ["O", "1a", 0.6195, 0.6384, 0.4772], ["O", "1a", 0.6221, 0.4933, 0.8497], ["O", "1a", 0.6909, 0.8399, 0.5541], ["O", "1a", 0.729, 0.3158, 0.3784], ["O", "1a", 0.7619, 0.1311, 0.9626], ["O", "1a", 0.849, 0.4984, 0.0243], ["O", "1a", 0.8685, 0.7839, 0.2372], ["O", "1a", 0.9001, 0.8455, 0.6961], ["O", "1a", 0.9447, 0.1353, 0.1551]], "relaxed_in": "r²SCAN+U (U = 1.7 eV on Mn)", "starting_structure": "a calculated one from the Materials Project"}, "ground_state": {"method": "r²SCAN+U", "program": "dft", "energy_above_hull_meV_per_atom": 42, "magnetic_order": "ferrimagnetic"}, "notes_on_the_results": {"notes": ["At Sn the calculation gives a contact hyperfine field of +5.0 T, counted as positive along the crystal's net spin moment.", "By Löwdin's projections, Sn's valence shell holds 0.75 s and 1.38 p electrons, of which the p orbital along the axis of Vzz holds 0.46 electrons, and the two across it 0.46 each on average. These counts move charge from anions to cations, so they compare only between sites with like neighbours, and to about 0.03 electron. In our tests an imbalance of under 0.2 electron followed the gradient poorly. In a few test crystals an s electron was worth about +3.6 mm/s of shift, and a p electron −0.4.", "The remaining notes are on the crystal's structure and ground state.", "The crystal's relaxation began in space group R3 with 36 atoms in the primitive cell, and didn't keep that symmetry.", "The electrons with a U may settle in several states, and this is the lowest that a search found in this cell."]}, "run_times": {"this_property": ["r²SCAN single point, 3 runs (36 atoms, spin-polarised): from 61 s (3×3×3 k-mesh) to 4.3 min (5×5×5 k-mesh) on 16 vCPUs (AMD EPYC), summing to 9.3 min.", "r²SCAN single point with electric field gradients (36 atoms, 5×5×5 k-mesh, spin-polarised): 3.6 min on 16 vCPUs (AMD EPYC).", "Together these used 3.4 vCPU-hours."]}}